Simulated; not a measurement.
{"formula": "RbNpO3", "space_group": "Pm-3m", "property": "magnetic ordering temperature, exchange couplings and magnons", "method": {"name": "r²SCAN+U (U = 1 eV on Np) fit to collinear orders' energies, with a classical Monte Carlo", "program": "The DFT code and UppASD 6.0.2", "known_error": "Our tests had too few crystals with such spins to give its error."}, "notes": ["The couplings are from the energies of collinear orders, with the relaxed crystal held. 14 runs were made, in cells of up to 20 atoms. The k-meshes have 32 to 64 points. The order's distortion, which is averaged out of the structure, is left out of these runs too. It lowers the calculated order, so the model can understate that order's stability and its ordering temperature.", "The Curie–Weiss temperature is much rougher than an ordering temperature, and can have the wrong sign where couplings compete.", "With the same couplings, quantum spins S would have mean-field and Curie–Weiss temperatures (S + 1)/S times as large as these classical ones.", "With a U the couplings and magnons may still be too strong. Classical spins order too low, which can hide that in the temperature.", "The remaining notes are on the crystal's structure and ground state.", "The ground state's moments on neptunium are the spins alone, without the orbital moments that spin–orbit coupling brings. The real moments on neptunium, and their order, may be quite different, or they may vanish.", "With spin–orbit coupling a gap in r²SCAN+U is usually too narrow, so it needn't be nearer the real one than the gap without.", "r²SCAN+U can choose the wrong magnetic order, or give one to a crystal that really has none."], "caution": "The crystal's structure or ground state is in some doubt; see the notes after the results.", "structure": {"cell": {"a": 4.313}, "sites": [["Rb", "1a", 0, 0, 0], ["Np", "1b", 0.5, 0.5, 0.5], ["O", "3c", 0, 0.5, 0.5]], "relaxed_in": "r²SCAN+U (U = 1 eV on Np)", "starting_structure": "a calculated one from the Materials Project"}, "values": {"neel_temperature_K": null}, "ground_state": {"method": "r²SCAN+U", "program": "dft", "energy_above_hull_meV_per_atom": 59, "magnetic_order": "antiferromagnetic"}, "notes_on_the_results": {"notes": ["Because of the f moments of Np, none of the figures below is given as a value.", "They are fitted to E = −Σ J e·e over pairs of unit vectors, so a positive J favours parallel spins. There are 4 couplings, out to 8.6 Å, which take in those of longer bonds. Of the couplings, 1 is too small to tell from none, and taken as none. The fit misses the energies by 0.06 meV per spin, where those energies span 13 meV per spin. The spins are Np 2.0 μB, by the orders' net moments. Spin–orbit coupling is left out, and the functional describes the f moments of Np badly, so what follows may be far from the truth.", "The chief couplings in meV, each with the first atom's number of such neighbours and how their spins lie: Np–Np −2.21 (6 at 4.31 Å, opposed), +0.09 (12 at 6.10 Å, parallel), −0.07 (6 at 8.63 Å, parallel).", "All of one atom's couplings add up to: Np +13.9 meV. In such a sum each counts as positive where it favours this order. In the model, parallel spins lie 13 meV per spin above this order, with the structure held.", "In the model this order is stable against every small turn, so no spiral, canting or other order lies lower.", "In a classical Monte Carlo (UppASD) it orders at 39 K, against 54 K in mean field. The Curie–Weiss temperature is −49 K for these classical spins.", "Magnons, by UppASD's linear spin-wave theory without anisotropy: their band is 14 meV wide, and long waves travel at 5.1 km/s.", "The remaining notes are on the crystal's structure and ground state.", "An order of the f orbitals strains the crystal by up to 0.9%, which is averaged out in the structure that is given."]}, "run_times": {"this_property": ["r²SCAN+U single point, 14 runs (spin-polarised): from 35 s (10 atoms, 4×4×4 k-mesh) to 2.2 min (20 atoms, 32 k-points) on 4 vCPUs (Intel Xeon), summing to 17 min.", "UppASD, classical Heisenberg Monte Carlo temperature scan with the model's ground state and spin waves (2 spins and 24 couplings per cell, supercells of some thousands of spins): 17 s on 16 vCPUs (Intel Xeon).", "Together these used 74 vCPU-minutes."]}}